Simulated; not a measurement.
{"formula": "Ac3Mn2PuN6", "space_group": "C2/m", "property": "relaxed structure and formation energy", "method": {"name": "r²SCAN", "program": "dft", "known_error": "On compounds of Pa to Cm in our tests, with or without rVV10, it missed over 50 measured formation enthalpies by 0.07 to 0.08 eV per atom and 147 volumes by 2.2% on average."}, "notes": ["A learned potential took the relaxation's first steps, and DFT finished it. No distortion of lower symmetry was looked for, except any that an order of spins or orbitals brings, so the crystal may be unstable against one.", "The values with spin–orbit coupling rest on a further run, with no atom moved and the spins started along c. All the others leave it out. With Pa to Cm we haven't tested the coupling's effect on the formation energy against measurement, and it can differ much between functionals and between programs.", "The hull is built from a list of measured and predicted phases of these elements, in the same method. Most of those were relaxed by a learned potential and then loosely by DFT, which in a few left the potential's cell as it was.", "In our tests the cohesive energies of 22 transition metals missed by 0.4 eV per atom on average, and a compound carries its elements' errors in proportion.", "In our tests the cohesive energies of Th to Cm missed by up to 1 eV per atom.", "The density takes Pu's mass number as 244.", "The states at the Fermi level are averaged over about 0.1 eV.", "A label such as Ac1 counts that element's sites, in the structure's order.", "Our list of phases has no other structure of this formula, so none was compared.", "A partly filled 5f shell has several states in r²SCAN, and a calculation can end in one that is up to 0.1 eV per atom above the lowest, with another gap and another ranking of the magnetic orders. In our tests, r²SCAN's volumes for metals with moments on plutonium ran from 6% too small to 10% too large. An order of the 5f electrons can distort a crystal far more here than it really does: in our tests it strained a cubic one by 3.5%.", "The moments on plutonium are the spins alone, without the orbital moment, which opposes the spin and is usually as large or larger. The real moments on plutonium, and their order, may be quite different, and in many such metals they vanish.", "Actinium and plutonium have no stable isotopes, so this crystal is radioactive.", "DFT can miss strong correlation in the 5f bands of plutonium, so the real states at the Fermi level may be quite different.", "r²SCAN can give a metal moments that are too large, or that the real one lacks, and can choose the wrong order."], "caution": "Some of these results are doubtful; see the notes after them.", "structure": {"cell": {"a": 10.384, "b": 5.882, "c": 6.969, "beta": 90.75}, "sites": [["Mn", "4i", 0.3331, 0, 0.792], ["Ac", "2a", 0, 0, 0], ["Ac", "4i", 0.3259, 0, 0.3336], ["Pu", "2c", 0, 0, 0.5], ["N", "4i", 0.1695, 0, 0.7165], ["N", "8j", 0.0964, 0.2535, 0.3065]], "relaxed_in": "r²SCAN", "before_relaxation": {"source": "a calculated one from the Alexandria database", "space_group": "P-3m1", "cell": {"a": 5.919, "c": 6.941}, "sites": [["Mn", "2d", "1/3", "2/3", 0.2108], ["Ac", "1a", 0, 0, 0], ["Ac", "2d", "1/3", "2/3", 0.6745], ["Pu", "1b", 0, 0, 0.5], ["N", "6i", 0.1707, 0.8293, 0.2991]]}}, "values": {"formation_energy_eV_per_atom": -1.081, "energy_above_hull_meV_per_atom": 104, "cohesive_energy_eV_per_atom": 5.16, "band_gap_eV": 0.0, "states_at_fermi_level_per_eV_per_atom": 0.24, "unenhanced_sommerfeld_coefficient_mJ_per_K2_per_mol_of_atoms": 0.57, "density_g_per_cm3": 8.73, "volume_Å3_per_atom": 17.73, "magnetic_order": "antiferromagnetic", "kind_of_order_is_decided_in_this_method": true, "net_moment_μB_per_formula_unit": 0.0, "formation_energy_with_spin_orbit_eV_per_atom": -1.093, "band_gap_with_spin_orbit_eV": 0.0, "states_at_fermi_level_with_spin_orbit_per_eV_per_atom": 0.27, "dimensions_of_bonding": 3, "is_polar": false, "nearest_neighbours_Å": {"Mn–N": 1.77, "Pu–N": 2.25, "Ac–N": 2.66}, "neighbours": {"Mn": "3 N at 1.77 Å and 3 Ac (1 at 3.19 and 2 at 3.48 Å)", "Ac1": "6 N (2 at 2.66 and 4 at 2.78 Å), 2 Pu at 3.48 Å, 6 Mn (4 at 3.70 and 2 at 3.77 Å) and 6 Ac (2 at 4.08 and 4 at 4.18 Å)", "Ac2": "9 N at 2.81 to 3.17 Å, 5 Mn at 3.19 to 3.78 Å, 3 Pu (1 at 3.59 and 2 at 3.63 Å) and 6 Ac (3 at 4.08, 2 at 4.18 and 1 at 4.27 Å)", "Pu": "6 N (4 at 2.25 and 2 at 2.30 Å) and 8 Ac (2 at 3.48, 2 at 3.59 and 4 at 3.63 Å) [PuN₆ octahedron, angles 83 to 97°]", "N1": "1 Mn at 1.77 Å, 1 Pu at 2.30 Å and 4 Ac (1 at 2.66, 2 at 2.96 and 1 at 3.14 Å)", "N2": "1 Mn at 1.77 Å, 1 Pu at 2.25 Å and 4 Ac at 2.78 to 3.17 Å"}, "shortest_distances_of_other_pairs_Å": {"Mn–Pu": 3.99}, "lowest_mixture_of_other_formulas": [{"formula": "AcMnN2", "space_group": "C2", "share_of_atoms": 0.5, "formation_energy_eV_per_atom": -1.042, "structure_is_from": "Alexandria"}, {"formula": "AcN", "space_group": "P6_3mc", "share_of_atoms": 0.25, "formation_energy_eV_per_atom": -1.291, "structure_is_from": "the Materials Project"}, {"formula": "MnPu2N3", "space_group": "Immm", "share_of_atoms": 0.25, "formation_energy_eV_per_atom": -1.365, "structure_is_by_analogy": true}], "energy_above_that_mixture_meV_per_atom": 104}, "notes_on_the_results": {"notes": ["The crystal's relaxation began in space group P-3m1 with 12 atoms in the primitive cell, and didn't keep that symmetry.", "Through its 3 N, Mn shares a face with 1 Ac, edges with 3 Ac, and corners with 3 Ac and 3 Pu. Through its 6 N, Ac1 shares faces with 2 Pu, edges with 6 Ac, and corners with 6 Mn and 6 Ac (Ac–N–Ac 170 to 173°). Through its 9 N, Ac2 shares faces with 1 Mn, 3 Ac and 3 Pu, edges with 3 Mn and 3 Ac, and corners with 9 Ac. Through its 6 N, Pu shares faces with 8 Ac, and corners with 6 Mn.", "The formation energy is relative to antiferromagnetic δ-Mn (lower in r²SCAN than its usual form), fcc Ac, distorted δ-Pu (not its usual form, antiferromagnetic in r²SCAN, unlike the real metal) and N₂ molecules.", "Against the structure on which the magnetic orders were first compared, the lowest one's relaxation strains the crystal by up to 1.2% and shifts atoms by up to 0.13 Å."]}, "run_times": {"relaxation_and_ground_state": ["The learned potential PET-OMat, first guess at the structure, which DFT may not use (12 atoms): 8 s on 4 vCPUs (Intel Xeon).", "r²SCAN single point (12 atoms, 4×4×4 k-mesh, spin-polarised): 76 s on 4 vCPUs (Intel Xeon).", "r²SCAN single point, 22 runs (spin-polarised): from 18 s (12 atoms, 288 k-points, light settings) to 9.3 min (24 atoms, 288 k-points) on 16 vCPUs, summing to 41 min.", "r²SCAN relaxation, 3 runs (spin-polarised): from 3.7 min (12 atoms, 243 k-points, 10 steps) to 25 min (24 atoms, 108 k-points, 15 steps) on 16 vCPUs (Intel Xeon), summing to 47 min.", "r²SCAN single point with band energies (24 atoms, 288 k-points, bands at 168 k-points, spin-polarised): 3.6 min on 16 vCPUs (AMD EPYC).", "r²SCAN single point with density of states (24 atoms, 45 k-points, 360-point k-mesh for the density of states, spin-polarised): 2.6 min on 16 vCPUs (Intel Xeon).", "r²SCAN+SOC single point with density of states (24 atoms, 45 k-points, 360-point k-mesh for the density of states): 31 min on 16 vCPUs (Intel Xeon).", "Together these used 34 vCPU-hours."]}}